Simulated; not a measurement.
{"formula": "Sr5SnSi2", "space_group": "I4/mcm", "property": "Mössbauer parameters", "of": {"nucleus": "119Sn"}, "method": {"name": "r²SCAN", "program": "dft", "known_error": "In our tests its isomer shifts missed 27 measured ones by 0.12 mm/s on average, and its splittings were typically a quarter off, and too large for tin(II)."}, "notes": ["The parameters are for atoms at rest. Velocities are for the γ ray of 23.87 keV. The splitting has the sign of eQVzz, for the excited level's tabulated quadrupole moment Q of −132 mb (Stone, IAEA, INDC(NDS)-0833, 2021).", "The isomer shift is against CaSnO₃ or SnO₂, from the density at the nucleus by a straight line that is fitted to the measured shifts of 27 sites. How well it ranks similar crystals hasn't been tested.", "Spin–orbit coupling is left out, which can move the gradients at and beside Sn. In our tests it moved some heavy elements' by next to nothing, and Bi's in Bi₂Se₃ by over half."], "caution": "The crystal's structure or ground state is in some doubt; see the notes after the results.", "values": {"sites": {"Sn": {"isomer_shift_mm_per_s": 1.84, "quadrupole_splitting_mm_per_s": 0.07, "Vzz_1e21_V_per_m2": -0.85, "asymmetry": 0, "Vzz_axis": "along c"}}}, "structure": {"cell": {"a": 8.24, "c": 16.078}, "sites": [["Sr", "4c", 0, 0, 0], ["Sr", "16l", 0.1797, 0.6797, 0.1352], ["Sn", "4a", 0, 0, 0.25], ["Si", "8h", 0.3927, 0.8927, 0]], "relaxed_in": "r²SCAN", "starting_structure": "a calculated one from the Alexandria database"}, "ground_state": {"method": "r²SCAN", "program": "dft", "energy_above_hull_meV_per_atom": 0, "magnetic_order": "none"}, "notes_on_the_results": {"notes": ["By Löwdin's projections, Sn's valence shell holds 1.34 s and 3.39 p electrons, of which the p orbital along the axis of Vzz holds 1.11 electrons, and the two across it 1.14 each on average. These counts move charge from anions to cations, so they compare only between sites with like neighbours, and to about 0.03 electron. In our tests an imbalance of under 0.2 electron followed the gradient poorly. In a few test crystals an s electron was worth about +3.6 mm/s of shift, and a p electron −0.4.", "The remaining notes are on the crystal's structure and ground state.", "The ground state's bands, in r²SCAN, touch or overlap only slightly, and that functional can close a real gap."]}, "run_times": {"this_property": ["r²SCAN single point with electric field gradients, 2 runs (16 atoms): 10 s (200 k-points) and 14 s (392 k-points) on 16 vCPUs (AMD EPYC).", "r²SCAN single point (16 atoms, 200 k-points): 14 s on 16 vCPUs (AMD EPYC).", "Together these used 10 vCPU-minutes."]}}